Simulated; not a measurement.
{"formula": "Ag2CdGeSe4", "space_group": "I-42m", "property": "point defect", "of": {"defect": "Se vacancy"}, "method": {"name": "DD-RSH-CAM supercell at one k-point, with the atoms held where r²SCAN+rVV10 left them after a search in PBEsol, and corrected for its size", "program": "VASP 6.6.1, with our DFT code for the band gap and the permittivities, and pydefect 0.10.1 for the correction", "known_error": "Seven anion vacancies' levels were 0.2 eV from measured ones on average."}, "notes": ["Those differ slightly, which adds to the error of any difference between the runs, and can by itself fail a check.", "Only the nearest neighbours are listed, so longer bonds may be left out.", "The remaining notes are on the crystal's structure and ground state.", "r²SCAN+rVV10 puts Cu's and Ag's filled d levels too high, so such a compound's gap is typically 0.6 to 1.1 eV too narrow, and can close."], "caution": "Some of these results are doubtful; see the notes after them.", "values": {"host_band_gap_eV": 1.18, "stable_charges": [2, 0], "transition_levels": [{"charges": "+2/0", "above_valence_band_eV": 0.44, "below_conduction_band_eV": 0.75}]}, "structure": {"cell": {"a": 5.856, "c": 12.126}, "sites": [["Ag", "4d", 0, 0.5, 0.25], ["Cd", "2a", 0, 0, 0], ["Ge", "2b", 0, 0, 0.5], ["Se", "8i", 0.2286, 0.2286, 0.3812]], "relaxed_in": "r²SCAN+rVV10", "starting_structure": "a calculated one, made by putting other elements into a structure from the Materials Project or the Crystallography Open Database and relaxing it with the learned potential PET-OMat"}, "ground_state": {"method": "r²SCAN+rVV10", "program": "our DFT code", "energy_above_hull_meV_per_atom": 21, "magnetic_order": "none"}, "notes_on_the_results": {"notes": ["Charges from +2 to −4 were calculated, in a supercell of 48 atoms whose images lie 11.1 Å apart. There, at one mean-value k-point, away from Γ, VASP relaxed 19 defect structures with PBEsol, and then, with r²SCAN+rVV10, the best at each charge that the defect held. A relaxation stops, often at its first step in the second functional, once it is predicted to gain under 4 meV more in the first or 8 meV in the second, and that gain is counted. One that runs out of steps may have up to 50 meV left. The size correction (after Kumagai and Oba) uses a static permittivity of 10.2 to 11.7 by axis, from our DFT code's perturbation theory with r²SCAN. That functional gives this crystal a direct gap of only 0.32 eV, so the permittivity is a rough one, from a coarse k-mesh that avoids the points of high symmetry.", "VASP then ran DD-RSH-CAM on five of the defect's structures and on the perfect cell, with the atoms held. Those are the states that were stable in r²SCAN or might become so, and the hybrid hasn't tested any other charge. The valence-band top is the perfect cell's highest level, moved by r²SCAN's step from its k-point to the true top, and the gap of 1.2 eV is DD-RSH-CAM's by our DFT code. DD-RSH-CAM's share of exact exchange falls from 100% at short range to 11% at long range, which is the inverse of the crystal's electronic permittivity, and is half way between at 0.4 Å.", "As the Fermi level rises through the gap, the defect's charge goes from +2 to 0. (+2/0) lies 0.44 eV above the valence-band top and 0.75 eV below the conduction-band bottom. It takes more than one electron at once (negative U), and there the charge +1 lies 0.28 eV higher. No negative state was found to be stable in the gap (though the crossing (0/−1) lies only 0.09 eV inside the conduction band).", "Counting from the valence-band top, the study from r²SCAN+rVV10's energies, in HSE06's gap of 0.9 eV, has (+2/0) at 0.21 eV; (0/−1) at 0.74 eV. That puts (+2/0) 0.67 eV and (0/−1) 0.14 eV below HSE06's conduction-band bottom.", "At a charge of +2, one Ge atom nearby moves 1.0 Å away from the site, and then has 3 Se at 2.32 to 2.35 Å. At a charge of 0, its nearest Ge (at first 2.38 Å away) moves about 0.5 Å inwards, its 2 nearest Ag (at first 2.62 Å away) move about 0.7 Å outwards, and its nearest Cd (at first 2.67 Å away) moves about 0.65 Å outwards."]}, "run_times": {"this_property": ["Our DFT code, r²SCAN DFPT permittivity and Born charges with their ground state (8 atoms, 200 k-points, further k-points of its own for the field's response): 43 s on 16 vCPUs (AMD EPYC).", "Our DFT code, RPA@r²SCAN dielectric matrix at one q-point with its ground state (8 atoms, 4 k-points, 867 empty bands, 150 eV screening cutoff): 18 s on 16 vCPUs (AMD EPYC).", "Our DFT code, DD-RSH-CAM single point (8 atoms, 75 k-points): 61 s on 16 vCPUs (AMD EPYC).", "Our DFT code, DD-RSH-CAM's screened stand-in single point with band energies (8 atoms, 75 k-points, bands at 2 k-points): 98 s on 16 vCPUs (AMD EPYC).", "Our DFT code, r²SCAN single point, 2 runs (8 atoms): 10 s (75 k-points) and 18 s (200 k-points) on 4 vCPUs (AMD EPYC).", "Our DFT code, r²SCAN single point with band energies, 3 runs (8 atoms): from 12 s (147 k-points, bands at 3 k-points) to 26 s (147 k-points, bands at 70 k-points) on 4 vCPUs (AMD EPYC), summing to 50 s.", "Our DFT code, HSE06 single point with band energies (8 atoms, 75 k-points, bands at 1 k-point): 52 s on 16 vCPUs (AMD EPYC).", "Our DFT code, HSE06 single point (8 atoms, 75 k-points): 32 s on 16 vCPUs (AMD EPYC).", "Our DFT code, r²SCAN DFPT permittivity and Born charges with their ground state (8 atoms, 75 k-points): 15 min on 4 vCPUs (AMD EPYC).", "Our DFT code, r²SCAN DFPT Γ-point phonons with their ground state (8 atoms, 75 k-points): 15 min on 16 vCPUs (AMD EPYC).", "pydefect, finite-size charge corrections, 34 runs: 2 to 4 s each on 4 vCPUs, summing to 84 s.", "Its runs, timed or not, include those on the perfect crystal, and the semilocal search for the defect's structures."]}}